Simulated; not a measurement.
{"formula": "Ta5Zn", "space_group": "Cmmm", "property": "optical response and colour of a metal", "method": {"name": "r²SCAN", "program": "dft", "known_error": "In our tests on 21 metals, its reflectance near 633 nm missed the measured one by 4 percentage points in the median, but by 19 to 28 in copper, TiN and AuAl₂, and in an earlier test by 38 in VN."}, "notes": ["The spectrum is that of independent particles, without local fields or spin–orbit coupling. The free electrons' damping isn't calculated, but taken as 0.1 eV. The transitions between bands are smeared by 0.1 eV, and their lifetimes, which would smooth peaks and dips, are left out.", "A reflectance is a flat surface's at normal incidence, and the colour is that of its mirror reflection in daylight. They and ε are means over polarisations. The film is free-standing and has that mean ε, and the sunlight is AM1.5G. The sphere is far smaller than the wavelength, and a value for a range is a mean over photon energy.", "The lowest plasmon is taken as the first energy at which ε₁ rises through zero with an ε₂ under 2, or under 5 if that zero is sharp. The strongest peak of energy loss can lie far higher. Over 8 eV ε₁ often grazes zero, so the plasmon can be many eV wide, and another zero could have counted. Its energy hasn't been tested against measurement."], "caution": "The crystal's structure or ground state is in some doubt; see the notes after the results.", "structure": {"cell": {"a": 3.465, "b": 13.432, "c": 4.477}, "sites": [["Ta", "2a", 0, 0, 0], ["Ta", "4i", 0, 0.3354, 0], ["Ta", "4j", 0, 0.1628, 0.5], ["Zn", "2c", 0.5, 0, 0.5]], "relaxed_in": "r²SCAN", "starting_structure": "a calculated one from the Alexandria database"}, "values": {"unscreened_plasma_energy_of_free_electrons_eV": 4.65, "least_unscreened_plasma_energy_over_polarisations_eV": 3.66, "polarisation_of_plasmon_and_onset": "along a", "lowest_plasmon_eV": 20.72, "interband_onset_eV": null, "reflectance_percent": {"450 nm": 52, "550 nm": 59, "633 nm": 61, "650 nm": 61}, "permittivity_at_633_nm": {"ε1": -2.8, "ε2": 28}, "interband_ε2": {"0.5 eV": 92, "0.75 eV": 54, "1 eV": 37, "1.25 eV": 34, "1.5 eV": 28, "2 eV": 27, "3 eV": 16, "5 eV": 13}, "plasmonic_quality_−ε1/ε2_at_633_nm": 0.1, "colour_CIELAB": {"L*": 81, "a*": 0, "b*": 6, "C*": 6}, "sunlight_absorbed_by_an_opaque_piece_percent": 38, "daylight_through_a_10_nm_film_percent": 19, "width_of_hyperbolic_range_eV": 0.0, "absorption_of_a_small_sphere_in_water_um2_per_um3": {"400 to 700 nm": 13, "700 to 1350 nm": 4.4}, "mean_interband_ε2_from_800_to_2500_nm": 45}, "ground_state": {"method": "r²SCAN", "program": "dft", "energy_above_hull_meV_per_atom": 90, "magnetic_order": "none"}, "notes_on_the_results": {"notes": ["The free electrons' plasma energy is 4.65 eV (5.8 along a, 3.7 along b and 4.2 along c). The plasmon is given for light polarised along a, where the crystal conducts best. That polarisation's ε₁ first rises through zero at 1.65 eV, but with an ε₂ of 24 that is too damped to count as a plasmon. The lowest zero that is sharp, or has little loss, is the plasmon at 20.72 eV.", "For light polarised along a, the ε₂ of the transitions between bands is already over 1 at 0.3 eV, the lowest energy that is looked at, so no onset is given. A clear window, in which it stays under 1 just above the plasmon, is looked for only where the plasmon lies under 5 eV.", "The absorption of a small sphere of it in water has no strong, clear peak between 0.5 and 5 eV, but rises to 41 μm² per μm³ by 5 eV. The sphere's plasmon needs ε₁ near −3.5 and a small ε₂.", "From 4.05 eV to 4.77 eV, ε₁ is negative for one polarisation and positive for another, and that is the widest of several such stretches. But to count as hyperbolic it has to be larger in size than ε₂ in both, and no such range is 0.05 eV wide. Within that stretch it comes nearest at 4.21 eV, where ε is 0.75 + 14i along a, 0.12 + 13i along b and −0.84 + 16i along c.", "The remaining notes are on the crystal's structure and ground state.", "Another structure of this formula, one from Alexandria in space group P4/mmm, lies 35 meV per atom below the crystal."]}, "run_times": {"this_property": ["r²SCAN single point with independent-particle optics (6 atoms, 640 k-points, 320-point k-mesh for the optics, 97 bands, k·p interpolation between the k-points): 1.9 min on 4 vCPUs (Intel Xeon)."]}}